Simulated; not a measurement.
{"material": "amorphous Zr₄₀La₃₈Ba₁₅Ge₇ oxide", "nominal_atomic_percent": {"Ba": 5.64, "Ge": 2.63, "La": 14.29, "O": 62.41, "Zr": 15.04}, "how_its_cells_were_made": "The learned potential PET-MAD-S 1.6 cooled 6 melts of about 98 atoms (starting temperature 3900 to 4300 K) at 85 to 96 K/ps, with its pressure corrected to DFT's, to 45% of their starting temperature, and then to 300 K in a few ps. VASP, in r²SCAN+rVV10 without spin, then relaxed each glass's atoms and volume at 0 K. Springs kept the hot anions from pairing. So fast a quench leaves more disorder than a real glass has, and the composition may really crystallise or unmix.", "cell": "Number 5 of 6. One cell's values scatter about the glass's.", "atoms_in_the_cell": {"Ba": 6, "Ge": 2, "La": 14, "O": 61, "Zr": 15}, "structure": {"method": "A learned potential's quench, last relaxed in r²SCAN+rVV10 by our DFT code.", "cubic_cell_side_angstrom": 11.49, "positions_angstrom": {"Ba": [[10.96, 5.14, 5.65], [1.44, 1.9, 5.04], [4.69, 1.83, 9.5], [1.05, 2.83, 9.43], [10.44, 5.5, 10.15], [7.26, 0.25, 1.66]], "Ge": [[3.75, 2.0, 1.25], [10.17, 2.56, 1.46]], "La": [[0.72, 10.8, 9.25], [4.17, 10.21, 3.64], [6.06, 7.74, 1.92], [8.72, 8.3, 7.5], [7.53, 6.08, 4.77], [4.54, 3.86, 4.24], [6.98, 4.05, 1.51], [1.74, 6.98, 7.91], [3.55, 5.18, 11.19], [2.25, 6.69, 4.09], [1.52, 8.13, 0.68], [4.42, 8.37, 9.8], [0.04, 11.32, 1.96], [8.91, 9.42, 4.03]], "O": [[9.27, 1.74, 2.8], [11.45, 9.93, 11.42], [2.31, 7.04, 10.34], [7.38, 2.16, 6.66], [5.79, 5.51, 2.9], [9.17, 3.29, 9.12], [8.27, 0.33, 4.99], [9.41, 10.21, 1.85], [5.35, 10.67, 10.76], [3.16, 4.09, 9.1], [8.79, 4.48, 3.25], [8.05, 10.89, 7.64], [0.61, 9.07, 7.91], [0.36, 5.22, 8.08], [3.77, 3.08, 6.25], [6.73, 8.08, 6.09], [8.44, 7.34, 2.9], [3.0, 2.79, 2.59], [5.49, 11.29, 7.99], [0.34, 0.11, 6.64], [10.66, 7.42, 0.79], [9.37, 7.92, 9.86], [9.95, 9.92, 6.18], [1.91, 4.39, 4.12], [2.43, 10.52, 5.38], [4.26, 7.99, 4.46], [6.73, 8.62, 9.14], [7.15, 1.24, 9.82], [2.85, 1.17, 11.45], [8.28, 5.75, 0.4], [4.45, 6.58, 8.29], [1.75, 3.86, 0.19], [6.61, 2.72, 3.67], [2.2, 10.34, 1.93], [8.54, 2.58, 0.48], [3.82, 8.97, 7.42], [3.14, 6.0, 6.17], [0.27, 2.34, 2.49], [7.57, 8.52, 0.29], [5.64, 5.41, 6.01], [5.91, 3.87, 8.47], [8.05, 5.9, 8.63], [0.01, 5.89, 3.04], [2.57, 9.83, 10.45], [11.32, 10.0, 3.9], [4.14, 8.81, 1.08], [10.25, 2.16, 5.63], [6.46, 9.74, 3.13], [8.5, 4.3, 5.95], [9.36, 7.2, 5.64], [10.35, 0.85, 8.71], [10.65, 4.27, 1.12], [4.92, 3.11, 0.52], [5.61, 6.6, 11.12], [0.92, 7.68, 5.64], [8.73, 10.85, 10.57], [4.59, 0.54, 1.88], [4.92, 0.08, 5.44], [2.43, 6.02, 1.71], [2.62, 0.52, 8.26], [10.76, 1.48, 0.1]], "Zr": [[7.46, 6.98, 10.37], [9.89, 0.47, 6.72], [7.78, 4.0, 7.85], [8.48, 2.61, 4.54], [3.65, 10.92, 7.0], [4.26, 4.6, 7.49], [0.51, 9.66, 5.78], [9.08, 1.54, 10.2], [3.61, 10.69, 0.42], [6.98, 10.68, 9.49], [4.87, 7.43, 6.35], [6.73, 0.37, 6.35], [9.76, 6.04, 2.07], [9.56, 9.12, 0.1], [1.2, 4.24, 2.11]]}}, "density": {"method": "The volume that VASP's r²SCAN+rVV10 gave after the learned potential's quench.", "known_error": "It was 4% from the measured density (root mean square) in 45 oxide glasses and dense films.", "g_per_cm3": 5.76}, "thermal_conductivity": {"method": "Calculated by the harmonic theory of Allen and Feldman, in r²SCAN+rVV10 without spin, by our plane-wave PAW DFT code. That relaxed the cell's atoms again at its volume, to 0.003 eV/Å, and found its force constants by perturbation theory, at 500 eV and Γ. They were interpolated to 4×4×4 wavevectors, with the long-ranged forces of the Born charges. A mode's diffusivity sums its couplings to the others by the heat flux, and we gave that sum's delta function a Gaussian's standard deviation of 0.95 meV, which is four spacings of the lower half of the modes. The modes have Bose–Einstein statistics, and the structure is frozen at every temperature. Anharmonicity, the long free paths of sound waves, any electrons' heat and a film's interfaces are left out.", "known_error": "It usually reads low, and it failed its check on films. For about 55 bulk oxide glasses at room temperature, it gave a median 0.8 of the measured value, and 0.65 to 1.1 for eight in ten. About a quarter of those were measured as diffusivities, which we multiplied by our own heat capacities. For 19 oxide and nitride films the median was 0.8 too, but that range was 0.5 to 1.6, and it predicted the changes between one laboratory's films no better than assuming none. In–Zn and In–Ga–Zn oxides read 0.45 to 0.75, and no oxide of Hf or Zr could be checked. Other temperatures are nearly unchecked, and the cold values can be much lower still, as Si₃N₄'s was at 100 K.", "at_300_k_w_per_m_k": 0.729, "along_x_y_and_z_at_300_k_w_per_m_k": [0.748, 0.703, 0.734], "by_temperature_w_per_m_k": {"100 K": 0.397, "150 K": 0.532, "200 K": 0.624, "250 K": 0.686, "300 K": 0.729, "400 K": 0.779, "500 K": 0.806, "600 K": 0.821}}, "dielectric_response": {"method": "Perturbation theory in r²SCAN+rVV10 by our DFT code, on a shifted 2×2×2 mesh, with the ions' part from the harmonic modes at Γ. One soft mode can dominate that part in a cell.", "known_error": "These weren't themselves checked against measurements. In 356 oxide cells both constants were a median 2% above those of a method in VASP, whose static constant erred by about 25% against measured oxides. That one was 1.6 to 1.8 times too high for five of nine films with much La or Zr, and only 0.4 to 0.6 of the four highest measured constants, those of Nb₂O₅, SrTa₂O₆, LaLuO₃ and a bismuth borate.", "electronic_dielectric_constant": 4.18, "static_dielectric_constant": 21.2, "mean_born_charges_e": {"Ba": 2.81, "Ge": 3.5, "La": 4.11, "O": -2.54, "Zr": 4.92}}, "run_times": ["r²SCAN+rVV10 relaxation, perturbation theory with a field and Allen–Feldman sums in our DFT code (98 atoms): 653 s on 16 vCPUs (AMD EPYC)."]}